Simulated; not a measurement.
{"formula": "La3SeI7", "space_group": "P3m1", "property": "Bader charges", "method": {"name": "r²SCAN+rVV10, with Bader's analysis of the density", "program": "our DFT code", "known_error": "In our tests on over 100 crystals, our DFT code's and VASP's mean charges of an element differed by 0.01 e in the median, and by about 0.3 e at most, in perchlorates, where our DFT code's match a calculation with all the electrons."}, "notes": ["A Bader charge is not an oxidation state: in a salt it's usually smaller, and in an alloy it also counts how the atoms share the space.", "Our own script averages the atoms' charges, and gives any maximum of the density on a bond between two like atoms of a non-metal or metalloid to those atoms.", "The values leave out spin–orbit coupling.", "The remaining notes are on the crystal's structure and ground state.", "The gap of a halide in r²SCAN+rVV10 is typically 25 to 35% too narrow, by our tests.", "With spin–orbit coupling a gap in r²SCAN+rVV10 is usually too narrow, so it needn't be nearer the real one than the gap without."], "structure": {"cell": {"a": 9.101, "c": 6.88}, "sites": [["La", "3d", 0.1597, 0.8403, 0], ["Se", "1a", 0, 0, 0.2057], ["I", "1b", "1/3", "2/3", 0.7282], ["I", "3d", 0.5004, 0.4996, 0.2474], ["I", "3d", 0.834, 0.166, 0.7275]], "relaxed_in": "r²SCAN+rVV10", "starting_structure": "a calculated one from the Alexandria database"}, "values": {"mean_charges_e": {"La": 1.87, "Se": -1.14, "I": -0.64}, "mean_basin_volumes_Å3": {"La": 23.1, "Se": 43.5, "I": 53.5}}, "ground_state": {"method": "r²SCAN+rVV10", "program": "our DFT code", "energy_above_hull_meV_per_atom": 94, "magnetic_order": "none"}, "run_times": {"this_property": ["Our DFT code, r²SCAN+rVV10 single point with Bader charges (11 atoms, 96 k-points): 97 s on 4 vCPUs (Intel Xeon)."]}}